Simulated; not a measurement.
{"formula": "Al4Cr2O9", "space_group": "P-3c1", "property": "altermagnetism and spin splitting", "method": {"name": "r²SCAN+U (U = 1 eV on Cr)", "program": "dft", "known_error": "Its classing of a given order agreed with a second analysis for all 137 antiferromagnets in our tests, so it is as sure as the calculated order and structure."}, "notes": ["These values belong to the calculated collinear order, which may well not be the real one, and another order would have others.", "The remaining notes are on the crystal's structure and ground state.", "In our tests on oxides, the gap in r²SCAN with a U missed measured ones by 0.5 eV on average, and was about as often too wide as too narrow.", "r²SCAN+U can choose the wrong magnetic order, or give one to a crystal that really has none."], "values": {"is_altermagnet": false, "largest_spin_moment_within_a_sphere_μB": 2.41, "best_other_order_less_best_altermagnet_meV_per_magnetic_atom": -2.3}, "structure": {"cell": {"a": 4.843, "c": 13.16}, "sites": [["Al", "4d", "1/3", "2/3", 0.019], ["Al", "4d", "1/3", "2/3", 0.3176], ["Cr", "4c", 0, 0, 0.1505], ["O", "6f", 0.3191, 0, 0.25], ["O", "12g", 0.0279, 0.3724, 0.9179]], "relaxed_in": "r²SCAN+U (U = 1 eV on Cr)", "starting_structure": "a calculated one from the Alexandria database"}, "ground_state": {"method": "r²SCAN+U", "program": "dft", "energy_above_hull_meV_per_atom": 16, "magnetic_order": "antiferromagnetic"}, "notes_on_the_results": {"notes": ["In the calculated order, spins are opposed in all of the Cr–Cr pairs at 2.62 Å. The real crystal's pattern can be another.", "It isn't an altermagnet, since a translation takes one spin's atoms to the other's, which makes the two spins' bands the same at every k-point. Of the orders that were searched, the best altermagnet lies 2.3 meV per Cr higher. That compares the best order of each sort on the structure and k-points of the search's rougher runs, and so leaves out what each gains by relaxing."]}}